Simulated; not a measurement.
{"subject": "A step of wet etching: the Zn–Te bond of Zn(OH)(H₂O)₂–TeH, attacked in water by H₂O₂, as an oxidant, with 3 further water molecules", "context": "The cluster is a free molecule that stands for one site of ZnTe, with no lattice to hold it. A metal starts with at most four neighbours here, fewer than it has in many solids, and so may react far more easily than its film. Its levels include its uptake of water, which is taken to be fast, so they aren't like for like with a nonmetal's. It can take up only the case's own few waters, which it shares with any second metal, so it may still have too few. The etchant is met in peroxide baths. Clusters and etchants are crossed systematically, so this needn't be a workable etch, and one step's rate isn't a film's etch rate.", "cluster_smiles": "[OH][Zn:1](<-[OH2])(<-[OH2])[TeH:2]", "etchant_smiles": "[OH:3][OH:4]", "numbered_atoms": "1 is the centre, 2 leaves it, and 3 or an atom like it attacks, and parts from 4. Protons on N, O, S and halogens are free to move, so the names are of the starting forms.", "total_charge": 0, "method": {"search": "A learned potential (OrbMol-v2), with a correction for the solvent that we fitted to DFT, searched at random for the complexes, intermediates and saddles, with protons passing directly or by way of the other molecules. It kept only paths on which the named etchant breaks the named bond, though a water may bind the centre too, and which leave the cluster's other bonds whole. So an attack by another of the molecules, on another bond or on a capping group may be faster. Most of that search ran on a quicker network that we taught to copy the potential, which then refined the lowest. A second search tried more of the waters on each metal, and other ways of sharing them and their protons, at the minima and saddles of the likelier paths, and a third did so again at those that then seemed to decide the barrier. DFT converged those that seemed clearly lower, and ωB97M-V chose among them. B3LYP-D4 binds each of a metal's ligands about 10 kJ/mol more weakly than ωB97M-V. That, and its liking for H₃O⁺, were then allowed for in choosing those forms, the paths and the side wells. A further search sought only a 1,2-shift, in which the oxidant's O binds one end of the bond, and the other end moves on to it as the oxidant splits. All structures are closed shells, so no path by way of radicals, or of the solid's own electrons and holes, was searched.", "structures_and_vibrations": "B3LYP-D4 in PySCF, in a C-PCM continuum of water with SMD's radii (but at least 2 Å for metals), then converged the lowest candidates, followed each saddle downhill to both its ends by relaxations in short steps, and gave the vibrations, by differences of its forces. Its basis is def2-SVP on H to F, and def2-TZVP on heavier atoms without the main groups' f functions, with diffuse functions on N, chalcogens and halogens. Every structure, vibration and energy here is from DFT or beyond. ", "energies": "Final energies are single points by PySCF, in the def2-TZVPD basis with density fitting, in SMD's continuum of water at 25 °C, with SMD18's radii for Br and I and at least 2 Å for each metal. Elements past Kr have def2's scalar-relativistic core potentials, and there is no other relativity, no spin–orbit coupling and no counterpoise correction. The second continuum is C-PCM, with 1.2 times the van der Waals radii (1.32 Å for H, and at least 2.4 Å for metals) and no surface tensions. The values in a vacuum are on the same structures. There most ions with two or more negative charges don't bind their last electrons, which only the basis holds in. CCSD(T) is a composite estimate of its basis limit in a vacuum, with ωB97M-V's solvation energy added: Hartree–Fock in quadruple zeta, MP2's correlation extrapolated from triple and quadruple zeta (both by PySCF), and Psi4's DLPNO-CCSD(T) less its local MP2 in triple zeta, with its normal cut-offs, but for a tight one on pairs and looser ones on triples. The bases are jun-cc-pV(n+d)Z for H, B to F and Al to Cl, cc-pwCVnZ for the d block, and aug-cc-pwCVnZ less its highest diffuse shell for the heavier p block, with core potentials from Cu on. The d block's outer cores and the heavier p block's d shells are correlated, and other cores are frozen. On 14 small reactions of ours, the local approximation was 0.014 eV (0.6% of their mean size) from canonical CCSD(T) on average, and at most 0.04 eV (3%), and bound every complex a little too weakly.", "charges_and_bond_orders": "Charges, Wiberg's bond orders (both in intrinsic atomic orbitals) and frontier levels are ωB97M-V's in SMD. Atoms are numbered by their lines in that point's own structure, and angles are in degrees.", "free_energies": "A free energy adds to each method's energy the zero-point and thermal terms of a rigid rotor and harmonic oscillator, with Grimme's free-rotor entropy for soft modes, at 1 mol/L. Each state is the lowest arrangement that was found for it, with no symmetry number or entropy of conformers, so values are for one bond. Changes of conformer and of hydrogen bonds, the moves of protons away from an intermediate's centre or within the reactants' and products' complexes, and a metal's uptake of water are all taken to be fast.", "barriers_and_rates": "The barrier is the largest rise in free energy along the path, from the separate reactants, their complex, or any intermediate that is reached before that rise's top. B3LYP-D4, with estimated thermal terms, judges which minima off the path are so reached. But where such a minimum seemed deep enough to raise the barrier, and its way in lay within about 30 kJ/mol of that top, ωB97M-V at 25 °C settles it for all methods. Every method's barrier is along the path that is lowest by ωB97M-V, which needn't be its own lowest. Rates are Eyring's, with no tunnelling or recrossing. The continuum is that of pure water at 25 °C at every temperature, which is a rough stand-in for a hot or concentrated bath, and its own entropy is counted in the energy. Bringing molecules together costs a gas's entropy here, so a barrier from the separate reactants probably grows too fast with temperature, by roughly 15 kJ/mol in 100 K, and these rates give no reliable activation energy."}, "known_errors": "These calculations missed their check against measurements, in every method. On 31 measured rates of molecules in water, ωB97M-V's barriers are 13 kJ/mol (17%) off on average, which is over a hundredfold in rate. It orders 49 of 53 clearly different pairs of molecules' rates rightly, but its differences are about as far off as the measured ones are large. Against 19 etch rates of Si, Ge and their compounds, each taken as one site's barrier, it's 27 kJ/mol (30%) off, and orders only 16 of 21 clear pairs rightly, so it doesn't predict selectivities. Its 22 activation energies are 30 kJ/mol (51%) too low on average. No molecule tested an oxidation, fluoride's attack on Si, or any bond of Si or Ge but Si–O, and nothing tested HfO₂, ZrO₂, a low-k film or any III–V compound but AlN. For metals, ωB97M-V's barriers are 15 kJ/mol (29%) too low on average for eight exchanges on dissolved Al and Ga. Against nine etch rates of metals' oxides they are 44 (54%) too low, and order only 8 of 14 clear pairs rightly. In our oxidations by peroxides, ωB97M-V is on average 14 kJ/mol (about 12% of the barrier) above CCSD(T) at 100 highest saddles whose O–O is over 1.7 Å, by up to 49, but on average level with it at 292 shorter ones. So a barrier with a long O–O is probably too high, and its choice between two mechanisms with unlike O–O lengths is unreliable. The products' complex is the lowest oxidised form that was found, which may lie further steps beyond the last saddle. In our own tests, three new searches in place of the one, with an earlier and less thorough way of following them up, moved 102 barriers by 4 kJ/mol (6%) on average, 13 of them by over 10, and by at most 26. Converging and vibrating the structures again in a triple-zeta basis on every atom moved 21 smaller cases' barriers by 1.2 kJ/mol (1.4%) on average, and by at most 4. The forces leave out the grid's response. Adding it, on a finer grid, moved 34 structures' free energies by 0.3 kJ/mol on average (0.4% of a typical barrier), and by at most 3.", "separate_reactants": {"about": "The zero of every level is the cluster alone at 1 mol/L, and the etchant together with its waters at 1 mol/L, each in the continuum. Its metal has taken up no more water there, so the other levels include any that it then binds.", "cluster": {"centre": "Zn2", "centre's_charge": 1.42, "centre's_neighbours": [{"atoms": "Zn2–Te5", "group": "TeH, which leaves", "length_ang": 2.582, "bond_order": 0.44, "charge": -0.66}, {"atoms": "Zn2–O1", "group": "OH", "length_ang": 1.909, "bond_order": 0.22, "charge": -1.22, "hydrogen_bonds_accepted": 0, "angle_from_the_leaving_atom": 132}, {"atoms": "Zn2–O3", "group": "OH₂", "length_ang": 2.134, "bond_order": 0.09, "charge": -0.81, "hydrogen_bonds_accepted": 0, "angle_from_the_leaving_atom": 115}, {"atoms": "Zn2–O4", "group": "OH₂", "length_ang": 2.136, "bond_order": 0.09, "charge": -0.81, "hydrogen_bonds_accepted": 0, "angle_from_the_leaving_atom": 108}], "highest_filled_eV": -8.039, "lowest_empty_eV": 0.614, "imaginary_modes_counted_as_real_per_cm": ["36i", "18i"]}, "etchant_with_its_waters": {"molecules": "H₂O₂ + 3 H₂O", "highest_filled_eV": -10.452}}, "mechanism": "oxidation in several steps", "lowest_path_found": [{"point": "the reactants' complex", "molecules": "TeZnH₆O₃ + H₂O₂ + 3 H₂O", "free_energy_at_25_C_kJ_per_mol": {"ωB97M-V": -2.6, "PBE0-D3(BJ)": -12.6, "r²SCAN-D4": -15.3, "LC-ωPBE-D3(BJ)": -2.1, "ωB97M-V in C-PCM": -19.0}, "energy_without_thermal_terms_by_ωB97M-V_kJ_per_mol": -78.4, "centre": "Zn2", "centre's_charge": 1.42, "centre's_neighbours": [{"atoms": "Zn2–Te5", "group": "TeH, which leaves", "length_ang": 2.581, "bond_order": 0.44, "charge": -0.66}, {"atoms": "Zn2–O1", "group": "OH₂", "length_ang": 2.119, "bond_order": 0.1, "charge": -0.85, "hydrogen_bonds_accepted": 0, "angle_from_the_leaving_atom": 115}, {"atoms": "Zn2–O3", "group": "OH", "length_ang": 1.958, "bond_order": 0.18, "charge": -1.02, "hydrogen_bonds_accepted": 2, "angle_from_the_leaving_atom": 128}, {"atoms": "Zn2–O4", "group": "OH₂", "length_ang": 2.081, "bond_order": 0.11, "charge": -0.86, "hydrogen_bonds_accepted": 0, "angle_from_the_leaving_atom": 113}], "imaginary_modes_counted_as_real_per_cm": ["16i"]}, {"point": "saddle 1", "what": "Between the two ends of its descents, Zn2–O7 forms and H15 moves from O7 to O4.", "unstable_mode_per_cm": "104i", "that_mode_mostly_changes": ["Zn2–O7"], "free_energy_at_25_C_kJ_per_mol": {"ωB97M-V": 32.6, "PBE0-D3(BJ)": 23.1, "r²SCAN-D4": 18.5, "LC-ωPBE-D3(BJ)": 33.8, "ωB97M-V in C-PCM": 26.0}, "energy_without_thermal_terms_by_ωB97M-V_kJ_per_mol": -38.5, "centre": "Zn2", "centre's_charge": 1.43, "centre's_neighbours": [{"atoms": "Zn2–Te5", "group": "TeH, which leaves", "length_ang": 2.606, "bond_order": 0.42, "charge": -0.59}, {"atoms": "Zn2–O1", "group": "OH₂", "length_ang": 2.037, "bond_order": 0.13, "charge": -0.87, "hydrogen_bonds_accepted": 0, "angle_from_the_leaving_atom": 122}, {"atoms": "Zn2–O3", "group": "OH₂", "length_ang": 2.135, "bond_order": 0.1, "charge": -0.83, "hydrogen_bonds_accepted": 0, "angle_from_the_leaving_atom": 105}, {"atoms": "Zn2–O4", "group": "OH₂", "length_ang": 2.093, "bond_order": 0.11, "charge": -0.86, "hydrogen_bonds_accepted": 0, "angle_from_the_leaving_atom": 127}, {"atoms": "Zn2–O7", "group": "O(O)", "length_ang": 2.495, "bond_order": 0.05, "charge": -0.63, "hydrogen_bonds_accepted": 2, "angle_from_the_leaving_atom": 97}], "other_changing_bonds": [{"atoms": "O4–H15", "length_ang": 1.023, "bond_order": 0.67}]}, {"point": "intermediate 1", "what": "an intermediate with the bond whole, and a new group other than water on the metal", "molecules": "TeZnH₆O₄ + 4 H₂O", "free_energy_at_25_C_kJ_per_mol": {"ωB97M-V": 0.8, "PBE0-D3(BJ)": -7.7, "r²SCAN-D4": -13.0, "LC-ωPBE-D3(BJ)": 2.0, "ωB97M-V in C-PCM": -8.1}, "energy_without_thermal_terms_by_ωB97M-V_kJ_per_mol": -74.5, "centre": "Zn2", "centre's_charge": 1.42, "centre's_neighbours": [{"atoms": "Zn2–Te5", "group": "TeH, which leaves", "length_ang": 2.578, "bond_order": 0.44, "charge": -0.63}, {"atoms": "Zn2–O1", "group": "OH₂", "length_ang": 2.08, "bond_order": 0.11, "charge": -0.84, "hydrogen_bonds_accepted": 0, "angle_from_the_leaving_atom": 120}, {"atoms": "Zn2–O3", "group": "OH₂", "length_ang": 2.09, "bond_order": 0.1, "charge": -0.84, "hydrogen_bonds_accepted": 0, "angle_from_the_leaving_atom": 113}, {"atoms": "Zn2–O6", "group": "O(O)", "length_ang": 1.976, "bond_order": 0.17, "charge": -0.71, "hydrogen_bonds_accepted": 1, "angle_from_the_leaving_atom": 119}]}, {"point": "saddle 2", "what": "Between the two ends of its descents, Te5–O6 forms, Zn2–Te5 breaks, O6–O7 breaks and H15 moves from O1 to O7.", "unstable_mode_per_cm": "477i", "that_mode_mostly_changes": ["O6–O7", "Te5–O6"], "free_energy_at_25_C_kJ_per_mol": {"ωB97M-V": 94.7, "PBE0-D3(BJ)": 73.2, "r²SCAN-D4": 30.9, "LC-ωPBE-D3(BJ)": 118.8, "ωB97M-V in C-PCM": 83.4}, "energy_without_thermal_terms_by_ωB97M-V_kJ_per_mol": 24.8, "centre": "Zn2", "centre's_charge": 1.5, "centre's_neighbours": [{"atoms": "Zn2–Te5", "group": "TeH(O), which leaves", "length_ang": 2.746, "bond_order": 0.23, "charge": -0.52}, {"atoms": "Zn2–O1", "group": "OH₂", "length_ang": 2.161, "bond_order": 0.1, "charge": -0.84, "hydrogen_bonds_accepted": 0, "angle_from_the_leaving_atom": 148}, {"atoms": "Zn2–O3", "group": "OH₂", "length_ang": 2.057, "bond_order": 0.13, "charge": -0.84, "hydrogen_bonds_accepted": 0, "angle_from_the_leaving_atom": 112}, {"atoms": "Zn2–O4", "group": "OH₂", "length_ang": 2.069, "bond_order": 0.14, "charge": -0.83, "hydrogen_bonds_accepted": 0, "angle_from_the_leaving_atom": 101}, {"atoms": "Zn2–O6", "group": "O(O)(Te)", "length_ang": 1.996, "bond_order": 0.15, "charge": -0.71, "hydrogen_bonds_accepted": 1, "angle_from_the_leaving_atom": 67}], "other_changing_bonds": [{"atoms": "Te5–O6", "length_ang": 2.702, "bond_order": 0.31}, {"atoms": "O6–O7", "length_ang": 1.78, "bond_order": 0.69}]}, {"point": "the products' complex", "molecules": "TeZnH₆O₄ + 4 H₂O", "free_energy_at_25_C_kJ_per_mol": {"ωB97M-V": -194.3, "PBE0-D3(BJ)": -194.6, "r²SCAN-D4": -207.1, "LC-ωPBE-D3(BJ)": -195.2, "ωB97M-V in C-PCM": -192.0}, "energy_without_thermal_terms_by_ωB97M-V_kJ_per_mol": -264.2, "centre": "Zn2", "centre's_charge": 1.54, "centre's_neighbours": [{"atoms": "Zn2–Te5", "group": "TeH(O), which leaves", "length_ang": 3.389, "bond_order": 0, "charge": 0.46}, {"atoms": "Zn2–O1", "group": "OH₂", "length_ang": 2.066, "bond_order": 0.12, "charge": -0.85, "hydrogen_bonds_accepted": 0}, {"atoms": "Zn2–O3", "group": "OH₂", "length_ang": 2.08, "bond_order": 0.12, "charge": -0.84, "hydrogen_bonds_accepted": 0}, {"atoms": "Zn2–O6", "group": "O(Te)", "length_ang": 1.945, "bond_order": 0.21, "charge": -1.07, "hydrogen_bonds_accepted": 2}, {"atoms": "Zn2–O7", "group": "OH", "length_ang": 1.91, "bond_order": 0.25, "charge": -1.21, "hydrogen_bonds_accepted": 0}]}], "barrier": {"at_25_C_kJ_per_mol": {"ωB97M-V": 97.3, "PBE0-D3(BJ)": 85.9, "r²SCAN-D4": 46.2, "LC-ωPBE-D3(BJ)": 120.9, "ωB97M-V in C-PCM": 102.4}, "range_over_the_methods_kJ_per_mol": 74.7, "that_range_as_percent_of_ωB97M-V's_barrier": 77, "by_ωB97M-V_it_runs": "from the reactants' complex to saddle 2", "its_parts_by_ωB97M-V_kJ_per_mol": {"energy_in_a_vacuum": 102.8, "the_continuum": 0.5, "zero_point_energy": -9.1, "thermal_enthalpy": -0.3, "minus_T_times_entropy": 3.5}, "the_same_rise_by_the_structures'_B3LYP-D4_kJ_per_mol": 72.5}, "rates": [{"celsius": 25, "barrier_by_ωB97M-V_kJ_per_mol": 97.3, "log10_of_the_rate_per_second_with_1_mol_per_L_of_etchant": {"ωB97M-V": -4.3, "PBE0-D3(BJ)": -2.3, "r²SCAN-D4": 4.7, "LC-ωPBE-D3(BJ)": -8.4, "ωB97M-V in C-PCM": -5.2}}, {"celsius": 80, "barrier_by_ωB97M-V_kJ_per_mol": 107.3, "log10_of_the_rate_per_second_with_1_mol_per_L_of_etchant": {"ωB97M-V": -3.0, "PBE0-D3(BJ)": 0.1, "r²SCAN-D4": 6.0, "LC-ωPBE-D3(BJ)": -6.6, "ωB97M-V in C-PCM": -2.3}}], "another_path": {"mechanism": "oxidation in one step", "points": ["the reactants' complex", {"point": "saddle 3", "what": "Between the two ends of its descents, Zn2–O7 forms, Te5–O7 forms, Zn2–Te5 breaks, O6–O7 breaks and H13 moves from O3 to O6.", "unstable_mode_per_cm": "473i", "that_mode_mostly_changes": ["O6–O7", "Te5–O7"], "free_energy_at_25_C_kJ_per_mol": {"ωB97M-V": 102.7, "PBE0-D3(BJ)": 69.2, "r²SCAN-D4": 22.1, "LC-ωPBE-D3(BJ)": 127.1, "ωB97M-V in C-PCM": 89.2}, "energy_without_thermal_terms_by_ωB97M-V_kJ_per_mol": 37.8, "centre": "Zn2", "centre's_charge": 1.48, "centre's_neighbours": [{"atoms": "Zn2–Te5", "group": "TeH(O), which leaves", "length_ang": 2.676, "bond_order": 0.3, "charge": -0.45}, {"atoms": "Zn2–O1", "group": "OH", "length_ang": 1.948, "bond_order": 0.2, "charge": -1.03, "hydrogen_bonds_accepted": 2, "angle_from_the_leaving_atom": 119}, {"atoms": "Zn2–O3", "group": "OH₂", "length_ang": 2.116, "bond_order": 0.1, "charge": -0.83, "hydrogen_bonds_accepted": 0, "angle_from_the_leaving_atom": 130}, {"atoms": "Zn2–O4", "group": "OH₂", "length_ang": 2.092, "bond_order": 0.12, "charge": -0.84, "hydrogen_bonds_accepted": 0, "angle_from_the_leaving_atom": 105}, {"atoms": "Zn2–O7", "group": "OH(O)(Te)", "length_ang": 2.286, "bond_order": 0.05, "charge": -0.52, "hydrogen_bonds_accepted": 0, "angle_from_the_leaving_atom": 66}], "other_changing_bonds": [{"atoms": "Te5–O7", "length_ang": 2.706, "bond_order": 0.28}, {"atoms": "O6–O7", "length_ang": 1.777, "bond_order": 0.71}]}, "the products' complex"], "barrier_at_25_C_kJ_per_mol": {"ωB97M-V": 105.3, "PBE0-D3(BJ)": 81.8, "r²SCAN-D4": 37.3, "LC-ωPBE-D3(BJ)": 129.2, "ωB97M-V in C-PCM": 108.2}}, "other_minima": [{"point": "intermediate 2", "what": "an intermediate with the bond whole, and a new group other than water on the metal", "molecules": "TeZnH₆O₄ + 4 H₂O", "free_energy_at_25_C_kJ_per_mol": {"ωB97M-V": 10.5, "PBE0-D3(BJ)": -3.0, "r²SCAN-D4": -7.7, "LC-ωPBE-D3(BJ)": 8.7, "ωB97M-V in C-PCM": -3.1}, "energy_without_thermal_terms_by_ωB97M-V_kJ_per_mol": -62.4, "centre": "Zn2", "centre's_charge": 1.42, "centre's_neighbours": [{"atoms": "Zn2–Te5", "group": "TeH, which leaves", "length_ang": 2.58, "bond_order": 0.43, "charge": -0.66}, {"atoms": "Zn2–O1", "group": "OH", "length_ang": 1.942, "bond_order": 0.19, "charge": -1.03, "hydrogen_bonds_accepted": 2, "angle_from_the_leaving_atom": 126}, {"atoms": "Zn2–O4", "group": "OH₂", "length_ang": 2.063, "bond_order": 0.12, "charge": -0.85, "hydrogen_bonds_accepted": 0, "angle_from_the_leaving_atom": 115}, {"atoms": "Zn2–O7", "group": "OH(O)", "length_ang": 2.151, "bond_order": 0.09, "charge": -0.5, "hydrogen_bonds_accepted": 0, "angle_from_the_leaving_atom": 105}]}], "net_reaction": {"about": "That bond's reaction with the neutral reagent, between separate molecules in the continuum with no explicit water, each at 1 mol/L but for water, which is pure. The path's own products may differ from these, as by taking up water. Against eight measured equilibria, ωB97M-V's net reactions are 28 kJ/mol (109%) too favourable for the four in which HF replaces a borate's OH, and 6 (47%) off on average for the rest.", "smiles": "OO + [OH][Zn](<-[OH2])(<-[OH2])[TeH] >> O + [OH][Zn](<-[OH2])(<-[OH2])[O][TeH]", "free_energy_at_25_C_kJ_per_mol": {"ωB97M-V": -185.2, "PBE0-D3(BJ)": -176.0, "r²SCAN-D4": -186.2, "LC-ωPBE-D3(BJ)": -184.0, "CCSD(T)": -203.1, "ωB97M-V in C-PCM": -168.6}, "energy_without_thermal_terms_by_ωB97M-V_kJ_per_mol": -201.5}, "other_saddles_or_held_points": {"about": "These are the structures' own B3LYP-D4 energies, with no thermal terms, above the reactants' complex. None is on the paths above.", "list": [{"between": ["the products' complex", "an intermediate with the bond whole, and no new group other than water on the metal, after the oxidant has split"], "is_a_saddle": true, "energy_kJ_per_mol": -146.4, "changing_bonds_ang": ["Zn–Te 2.81", "Zn–O 2.60"]}, {"between": ["the reactants' complex", "intermediate 2"], "is_a_saddle": true, "energy_kJ_per_mol": 36.3, "changing_bonds_ang": ["Zn–O 2.86", "Zn–O 2.36"]}, {"between": ["the reactants' complex", "an intermediate with the bond whole, and no new group other than water on the metal, after the oxidant has split"], "is_a_saddle": true, "energy_kJ_per_mol": 72.5, "changing_bonds_ang": ["Te–O 2.71", "O–O 1.73"]}, {"between": ["the products' complex", "intermediate 2"], "is_a_saddle": true, "energy_kJ_per_mol": 81.1, "changing_bonds_ang": ["Te–O 2.69", "O–O 1.84"]}]}, "starts_in_the_search": 12885, "series": ["Zn(OH)(H₂O)₂ bound to a chalcogen, in which what changes is the group that leaves", "Zn(OH)(H₂O)₂–TeH with each etchant"], "structures_ang": {"the separate cluster": ["O 1.523 -1.082 1.317", "Zn -0.017 -0.380 0.433", "O 0.580 -0.752 -1.582", "O 0.370 1.694 0.100", "Te -2.547 -0.658 0.869", "H 1.304 -1.358 2.218", "H -0.081 -0.477 -2.239", "H 0.741 -1.693 -1.764", "H 1.275 1.964 0.331", "H -0.212 2.276 0.617", "H -2.938 0.465 -0.301"], "the reactants' complex": ["O 1.974 -0.078 0.227", "Zn 0.538 -1.216 1.292", "O -0.670 0.230 1.826", "O -0.403 -1.920 -0.425", "Te 1.504 -3.095 2.773", "O -2.438 -0.191 -0.815", "O -2.897 0.215 0.492", "O 1.600 -1.293 -2.236", "O -1.203 1.995 -1.697", "O 0.432 2.175 0.465", "H 1.983 -0.401 -0.703", "H -0.804 0.272 2.783", "H -0.038 1.560 1.112", "H -1.174 -1.321 -0.619", "H 0.218 -1.802 -1.181", "H 1.970 -2.020 3.959", "H -2.026 0.647 -1.186", "H -2.043 0.199 1.051", "H 1.616 0.842 0.194", "H 2.223 -1.969 -2.545", "H -0.604 2.185 -0.930", "H -1.786 2.767 -1.764", "H 0.649 2.985 0.950", "H 1.382 -0.767 -3.022"], "saddle 1": ["O 0.539 0.440 -1.288", "Zn 0.571 -0.410 0.562", "O 1.288 1.366 1.503", "O 2.443 -1.322 0.776", "Te -1.628 -1.013 1.823", "O 0.115 -3.639 0.056", "O 0.825 -2.578 -0.647", "O -1.129 2.599 1.642", "O -0.900 2.706 -1.117", "O -0.464 -1.631 -2.672", "H -0.016 1.269 -1.291", "H 1.938 1.852 0.970", "H 0.517 1.975 1.617", "H 2.612 -1.662 1.669", "H 2.028 -2.083 0.233", "H -2.509 -0.951 0.409", "H -0.480 -3.140 0.658", "H 0.017 -2.125 -1.925", "H -1.570 1.757 1.879", "H -1.465 3.264 2.264", "H -1.770 2.646 -1.541", "H -1.087 2.754 -0.151", "H 0.131 -0.194 -1.938", "H -0.007 -1.880 -3.490"], "intermediate 1": ["O 2.242 -1.667 -1.198", "Zn 1.155 0.044 -0.733", "O 1.551 -0.034 1.318", "O -0.920 0.518 2.102", "Te 1.773 2.308 -1.802", "O -0.696 -0.626 -0.913", "O -1.117 -1.474 0.197", "O -1.193 2.728 0.576", "O -2.563 1.203 -1.222", "O 0.834 -3.374 0.262", "H 3.173 -1.631 -0.928", "H 0.703 0.192 1.790", "H 2.198 0.635 1.594", "H -1.287 0.600 2.995", "H -1.068 1.388 1.639", "H 0.436 2.271 -2.798", "H 0.064 -2.751 0.307", "H -1.159 -0.843 0.957", "H -0.317 2.813 0.153", "H -1.742 2.284 -0.120", "H -2.526 1.505 -2.142", "H -1.866 0.481 -1.151", "H 1.822 -2.414 -0.678", "H 0.503 -4.157 -0.204"], "saddle 2": ["O -1.549 0.544 -0.175", "Zn -0.050 -0.957 0.242", "O -0.924 -2.365 -0.976", "O -0.847 -1.052 2.150", "Te 2.582 -1.550 0.755", "O 1.212 0.140 -0.846", "O 0.229 1.084 -1.992", "O -0.390 -1.185 -3.285", "O 1.387 2.183 0.895", "O -0.067 1.312 3.029", "H -2.370 0.198 -0.559", "H -0.772 -2.021 -1.910", "H -0.498 -3.236 -0.934", "H -0.390 -1.724 2.681", "H -1.050 0.974 -0.924", "H 2.578 -0.624 2.142", "H -0.129 -0.292 -2.927", "H 0.856 1.801 -2.176", "H -0.604 -0.169 2.567", "H -1.151 -1.020 -3.861", "H 0.940 2.923 0.458", "H 1.359 1.433 0.230", "H 0.446 1.671 2.256", "H -0.799 1.933 3.160"], "the products' complex": ["O 1.943 -1.376 -0.467", "Zn 1.194 -0.386 1.185", "O -0.383 -1.704 1.503", "O -2.051 -1.314 -0.538", "Te 1.124 2.997 1.373", "O 0.507 1.299 0.497", "O 2.364 -0.506 2.690", "O 0.487 1.519 -2.146", "O -2.108 1.262 0.152", "O 0.086 -1.188 -2.326", "H -1.114 1.315 0.299", "H -2.217 -0.347 -0.351", "H -0.857 -1.552 2.336", "H -2.919 -1.740 -0.606", "H 2.603 0.390 2.967", "H -0.118 3.040 2.493", "H 2.184 -2.299 -0.293", "H -2.294 1.897 -0.555", "H 1.259 -1.394 -1.207", "H -1.070 -1.642 0.780", "H -0.736 -1.307 -1.799", "H 1.373 1.768 -2.447", "H 0.552 1.473 -1.146", "H 0.190 -0.206 -2.395"], "saddle 3": ["O -0.436 -0.624 -1.226", "Zn -0.293 -0.888 0.699", "O 0.614 0.954 1.210", "O -2.014 -0.217 1.680", "Te 0.125 -3.354 1.651", "O 2.936 -0.088 0.441", "O 1.911 -1.469 0.889", "O 2.034 -0.393 -2.167", "O -2.577 2.187 0.705", "O -1.207 1.868 -1.601", "H -0.990 -1.288 -1.660", "H 0.276 1.686 0.670", "H 1.557 0.792 0.918", "H -2.283 0.692 1.349", "H -2.783 -0.795 1.558", "H 0.305 -3.966 0.113", "H 2.744 -0.191 -0.526", "H 2.208 -1.476 1.819", "H 1.086 -0.536 -1.867", "H 2.308 -1.237 -2.556", "H -2.048 2.165 -0.138", "H -2.173 2.882 1.246", "H -0.395 2.385 -1.706", "H -0.905 0.912 -1.499"], "intermediate 2": ["O -0.436 -1.194 1.224", "Zn -1.403 0.190 0.264", "O 1.479 -1.868 -0.401", "O -2.389 -0.724 -1.301", "Te -2.657 2.176 1.332", "O 1.058 0.343 -1.733", "O 0.213 1.090 -0.835", "O -0.912 -0.445 -3.479", "O 1.235 0.131 2.796", "O 1.830 2.005 0.955", "H -1.016 -1.856 1.627", "H 0.751 -1.716 0.282", "H 2.311 -1.845 0.096", "H -3.268 -0.344 -1.463", "H -1.892 -0.659 -2.171", "H -2.027 1.840 2.839", "H 1.268 -0.508 -1.221", "H 1.984 -0.450 2.999", "H -0.675 -1.279 -3.913", "H -0.107 -0.176 -2.974", "H 1.658 1.353 1.691", "H 0.598 -0.431 2.261", "H 1.529 2.862 1.294", "H 0.866 1.506 -0.168"]}, "run_times": ["search by a learned potential (OrbMol-v2) plus a model of solvation, 3 runs (24 atoms): 332 to 601 s each on 32 vCPUs (AMD EPYC, Intel Xeon).", "convergence of saddles, with the descents to their ends, by B3LYP-D4 in C-PCM water, in PySCF, 10 runs (24 atoms): 528 to 1,013 s each on 8 vCPUs (AMD EPYC, Intel Xeon).", "relaxation of the lowest candidates by B3LYP-D4 in C-PCM water, in PySCF, 4 runs (24 atoms): 324 to 526 s each on 8 vCPUs (AMD EPYC, Intel Xeon).", "vibrations by B3LYP-D4 in C-PCM water, in PySCF, 10 runs (12 to 24 atoms): 76 to 1,255 s each on 16 vCPUs (AMD EPYC, Intel Xeon).", "def2-TZVPD single points in PySCF, in four functionals in SMD water, and in ωB97M-V also in C-PCM and a vacuum, 18 runs (3 to 24 atoms): 18 to 1,865 s each on 4 vCPUs (AMD EPYC, Intel Xeon).", "search by a learned potential (OrbMol-v2) plus a model of solvation, 6 runs (11 to 24 atoms): 50 to 1,659 s each on 16 vCPUs (AMD EPYC, Intel Xeon).", "relaxation of the lowest candidates by B3LYP-D4 in C-PCM water, in PySCF, 5 runs (3 to 13 atoms): 17 to 278 s each on 4 vCPUs (AMD EPYC).", "vibrations by B3LYP-D4 in C-PCM water, in PySCF, 4 runs (3 to 13 atoms): 7 to 234 s each on 4 vCPUs (AMD EPYC, Intel Xeon).", "search by a learned potential (OrbMol-v2) plus a model of solvation, 2 runs (3 to 4 atoms): 10 to 60 s each on 4 vCPUs (AMD EPYC)."]}